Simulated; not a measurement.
{"formula": "TlCuSe2", "space_group": "I-42d", "property": "a calculation that gave no result", "of": "the paramagnet's gap, local moments and mass enhancement, from its d electrons' repulsion", "method": {"name": "DFT+DMFT, starting from the crystal as relaxed in r²SCAN", "program": "Quantum ESPRESSO 7.5", "settings": {"double_counting": "fixed", "bands": "pbesol", "kelvin": 600, "anion_u": true}, "in_general": "Dynamical mean-field theory solves open d shells' density–density repulsion by quantum Monte Carlo, without magnetic order, spin–orbit coupling or correlations between atoms. It starts from DFT, with a fixed U lowering anions' p levels. U is from linear response (±0.5 eV), and J 70% of the atom's. Gaps are mostly within 1 eV of measurement (Fe₂O₃'s is nearly doubled), γ within about threefold. Some Mott insulators stay metallic. This calculation starts from PBEsol's bands. In our tests its gaps on r²SCAN's and PBEsol's bands differed by up to about 0.8 eV, either way. On r²SCAN's its γ was lower in 9 of 10 metals, typically by 15%, and so further below measurement in 8. On r²SCAN's bands over a third of the high-spin oxides of Mn, Fe and Co didn't settle, and so got no values. On PBEsol's, the fluoride MnF₂'s gap is 2 to 4 eV too narrow. Quantum ESPRESSO gives the bands and U. TRIQS gives the orbitals and lattice sums, and w2dynamics the Monte Carlo, which TRIQS repeats. Our own scripts run the loop, fit the self-energy, and derive gaps, masses and γ."}, "notes": ["Its times may leave out other runs that it had begun."], "structure": {"cell": {"a": 5.891, "c": 11.845}, "sites": [["Tl", "4a", 0, 0, 0], ["Cu", "4b", 0, 0, 0.5], ["Se", "8d", 0.2961, 0.25, 0.125]], "relaxed_in": "r²SCAN", "starting_structure": "a measured one from the Crystallography Open Database"}, "notes_on_the_results": {"notes": ["In PBEsol without spin, the d shell of Cu has under 0.15 states in the nearest 1.5 eV of the filled bands or of the empty ones. That is this method's cut-off, so it finds no open shell to correlate."]}, "run_times": {"this_calculation": ["Quantum ESPRESSO, PBEsol ground state with its orbital projections (8 atoms): 13 s on 16 vCPUs (AMD EPYC)."]}}